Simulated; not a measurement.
{"formula": "Li2B10H10", "space_group": "P6_422", "property": "large polarons", "method": {"name": "r²SCAN, by Fröhlich's model and Feynman's solution of it, from the band masses, the Born charges and the vibrations at Γ", "program": "dft", "known_error": "In our tests on six simple semiconductors and halides, the electrons' coupling lay within 20% of the value that follows from measurements in five (listed by Devreese, arXiv:cond-mat/0004497) and was half of it in CuCl (whose measured phonon we took from memory), and holes, edges of d or f bands and compounds of Pb, Bi or Po weren't tested."}, "notes": ["Masses are in electron masses, at the polar phonons' energy from each band edge, and α is the Fröhlich coupling. The model leaves out short-range forces, which can trap a carrier whatever its α.", "The remaining notes are on the crystal's structure and ground state.", "The gap in r²SCAN is typically 20 to 30% too narrow, by our tests."], "caution": "Some of these results are doubtful; see the notes after them.", "structure": {"cell": {"a": 7.033, "c": 14.694}, "sites": [["Li", "6f", 0.5, 0, 0.2446], ["B", "6i", 0.3486, 0.6972, 0], ["B", "12k", 0.1215, 0.4902, 0.2517], ["B", "12k", 0.1245, 0.3925, 0.3668], ["H", "6i", 0.2504, 0.5008, 0], ["H", "12k", 0.0886, 0.2711, 0.6033], ["H", "12k", 0.1931, 0.4626, 0.1823]], "relaxed_in": "r²SCAN", "starting_structure": "a measured one, of the deuterated compound, from the Crystallography Open Database"}, "values": {"electron_frohlich_coupling": 3.56, "electron_polaron_binding_meV": 156, "electron_polaron_mass_m_e": 5.5, "hole_frohlich_coupling": null, "hole_polaron_binding_meV": null, "hole_polaron_mass_m_e": null, "mean_longitudinal_polar_phonon_meV": 42}, "ground_state": {"method": "r²SCAN", "program": "dft", "energy_above_hull_meV_per_atom": 63, "magnetic_order": "none"}, "notes_on_the_results": {"notes": ["ε∞ is 2.81 and ε₀ is 4.50, and 1/ε∞ − 1/ε₀, as a mean over directions, is 0.134. The longitudinal polar modes that screen most lie between 33 and 43 meV.", "Electrons, at H: the conductivity mass is 2.5, and α uses ⟨√m⟩² = 2.0. Summed over the polar modes, α is 3.56, and with a mean phonon of 42 meV the length √(ħ/2mω) is 6.7 Å. The polaron is bound by 156 meV, and its mass is 5.5.", "Holes, at A: the conductivity mass is 27, and α uses ⟨√m⟩² = 17. Summed over the polar modes, α is 10.17, and with a mean phonon of 41 meV the length √(ħ/2mω) is 2.3 Å. The polaron is bound by 571 meV, and its mass is 4700. With the band's anisotropy, the coupling adds to the polaron's mass, to first order, as α = 13.22 would in a round band. By direction and band, the masses run from about 5.3 to 39 or more, so one mass stands for them only roughly. The polaron's binding and mass are unsure, since so strongly coupled a carrier may well trap itself and hop, which a large polaron's model doesn't describe. Many carriers would lie further from the edge than the band was followed, so the conductivity mass and the polaron's mass are rough. None of these numbers for the holes counts as a value, since in r²SCAN another valley at K, or a flat stretch of the band, lies within 0.05 eV of their edge, and the model leaves that out.", "Each band within 0.12 eV of an edge is calculated out to 0.4 Å⁻¹ from it, and interpolated smoothly between the calculated directions. The conductivity mass is from the carriers' mean squared speed in those bands, by Boltzmann's weights. Their kT is set to two fifths of the phonons' energy, so that a parabolic band's current would be carried at that energy.", "For the coupling and the range of masses, a band is taken as a parabola in each direction, which understates α and the polaron's mass where it flattens further out. Where it doesn't reach the phonons' energy, the parabola is fitted where it comes nearest to that, and is rough. In the coupling, a split-off band counts by its Boltzmann factor at 300 K, or is left out if it's over 0.04 eV away and flat in some direction. A polaron's mass is the conductivity mass times the factor that Feynman's whole solution gives for the ellipsoid that best fits its band.", "The lowest vibration at Γ, at 39 cm⁻¹, is too near zero to tell whether the crystal would distort."]}, "run_times": {"this_property": ["r²SCAN DFPT Γ-point phonons, permittivity and Born charges with their ground state (66 atoms, 32 k-points): 18 min on 16 vCPUs (AMD EPYC).", "r²SCAN single point with band energies, 7 runs (66 atoms, 32 k-points): from 8 s (bands at 1 k-point) to 40 s (bands at 57 k-points) on 16 vCPUs (AMD EPYC), summing to 1.8 min.", "Together these used 5.3 vCPU-hours."]}}